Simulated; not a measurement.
{"formula": "Ca3Ni2Zn9", "space_group": "Immm", "property": "electric field gradients and quadrupole couplings", "method": {"name": "r²SCAN", "program": "our DFT code", "known_error": "In our tests on 74 crystals, 83 quadrupole couplings of various elements lay typically 10% from the measured ones, and within 25% four times in five, though small ones can be far off."}, "notes": ["The gradients are for atoms at rest. Vzz is the tensor's principal value of largest size. A coupling is the size of eQVzz/h, for the isotope's tabulated quadrupole moment Q (Stone, IAEA, INDC(NDS)-0833, 2021). A site's number counts its element's sites in the structure's order.", "The gradient at Ni is less sure than the known error says. In our repeats of gradients over 0.3 × 10²¹ V/m² that passed our other checks, our DFT code's and VASP's sizes differed by over a quarter at 17 of 48 sites of Ni and 12 of 44 of Ir, against 4% of all others."], "caution": "Some of these results are doubtful; see the notes after them.", "values": {"sites": {"Ca1": {"Vzz_1e21_V_per_m2": 1.15, "asymmetry": 0.48, "isotope": "43Ca", "quadrupole_coupling_size_MHz": 1.13, "highest_NQR_line_MHz": 0.237}, "Ca2": {"Vzz_1e21_V_per_m2": 0.85, "asymmetry": 0.39, "isotope": "43Ca", "quadrupole_coupling_size_MHz": 0.838, "highest_NQR_line_MHz": 0.177}, "Ni": {"Vzz_1e21_V_per_m2": 2.09, "asymmetry": 0.93, "isotope": "61Ni", "quadrupole_coupling_size_MHz": 8.2, "highest_NQR_line_MHz": 4.65}, "Zn1": {"Vzz_1e21_V_per_m2": 1.12, "asymmetry": 0.13, "Vzz_axis": "along c", "isotope": "67Zn", "quadrupole_coupling_size_MHz": 3.31, "highest_NQR_line_MHz": 0.989}, "Zn2": {"Vzz_1e21_V_per_m2": 6.5, "asymmetry": 0.72, "Vzz_axis": "at 73° to its shortest bond (to Zn)", "isotope": "67Zn", "quadrupole_coupling_size_MHz": 19.2, "highest_NQR_line_MHz": 5.31}, "Zn3": {"Vzz_1e21_V_per_m2": 4.45, "asymmetry": 0.88, "Vzz_axis": "at 70° to its shortest bond (to Ni)", "isotope": "67Zn", "quadrupole_coupling_size_MHz": 13.1, "highest_NQR_line_MHz": 3.54}}}, "structure": {"cell": {"a": 4.241, "b": 9.131, "c": 12.499}, "sites": [["Ca", "2a", 0, 0, 0], ["Ca", "4i", 0, 0, 0.3065], ["Ni", "4h", 0, 0.1927, 0.5], ["Zn", "2d", 0.5, 0, 0.5], ["Zn", "8l", 0, 0.2812, 0.1161], ["Zn", "8l", 0, 0.3514, 0.3371]], "relaxed_in": "r²SCAN", "starting_structure": "a calculated one from the Alexandria database"}, "ground_state": {"method": "r²SCAN", "program": "our DFT code", "energy_above_hull_meV_per_atom": 50, "magnetic_order": "none"}, "notes_on_the_results": {"notes": ["At Zn1, a coarser mesh of k-points changes the gradient by 8%.", "At Ca1, Ca2 and Ni, a coarser mesh of k-points may change the gradient by up to a quarter, or by 0.04 × 10²¹ V/m² where it is small.", "Where the asymmetry is near 1, Vzz's sign and axis say little."]}, "run_times": {"this_property": ["Our DFT code, r²SCAN single point with electric field gradients, 2 runs (14 atoms): 13 s (400 k-points) and 29 s (864 k-points) on 16 vCPUs (AMD EPYC)."]}}